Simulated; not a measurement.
{"formula": "Sr2FeMoO6", "space_group": "P2_1/c", "property": "band gap", "method": {"name": "HSE06, without phonons or spin–orbit coupling", "program": "dft", "known_error": "In our tests on 44 magnetic insulators of 3d metals, HSE06 missed the measured gap, mostly an edge of absorption, by 0.7 eV on average, and was usually too wide."}, "notes": ["The least direct gap is taken within one spin.", "HSE06's band edges were sought on its k-mesh, at points where the ground state's bands lie at or near their edges, and where its own levels pointed to a narrower gap. So a place that symmetry doesn't fix is usually taken from those bands, and is only rough.", "An atomic sphere holds only a third to three quarters of a 4d or 5d ion's spin.", "Coordinates of k are in the reciprocal axes of the conventional cell.", "The remaining notes are on the crystal's structure and ground state.", "The gap in r²SCAN+U may be too narrow, but a U on Mo or W can also open a gap in a crystal that is really a metal.", "r²SCAN+U can choose the wrong magnetic order, or give one to a crystal that really has none."], "caution": "Some of these results are doubtful; see the notes after them.", "values": {"band_gap_eV": 0.3, "gap_type": "indirect", "valence_top_at": "zone-boundary point k = (0.5, 0, −1)", "conduction_bottom_at": "Γ", "least_direct_gap_eV": 0.52, "least_direct_gap_at": "near k = (0.05, 0, −0.55)", "sizes_of_the_largest_moments_within_atomic_spheres_μB": {"Fe": 3.98, "Mo": 0.43}}, "measured": ["Measured on Sr2FeMoO6 (double perovskite, P4/mmm): band gap 0 eV (metallic, no gap)."], "structure": {"cell": {"a": 5.588, "b": 5.571, "c": 9.708, "beta": 125.25}, "sites": [["Sr", "4e", 0.25, 0.0108, 0.7507], ["Fe", "2a", 0, 0, 0], ["Mo", "2d", 0.5, 0, 0.5], ["O", "4e", 0.2212, 0.2226, 0.4786], ["O", "4e", 0.2448, 0.7311, 0.4763], ["O", "4e", 0.2951, 0.0046, 0.2512]], "relaxed_in": "r²SCAN+U (U = 2.5 eV on Fe and 2.7 eV on Mo)", "starting_structure": "a calculated one from the Alexandria database"}, "ground_state": {"method": "r²SCAN+U", "program": "dft", "energy_above_hull_meV_per_atom": 0, "band_gap_eV": 0.18, "magnetic_order": "ferrimagnetic"}, "notes_on_the_results": {"notes": ["Both edges belong to the minority spin.", "HSE06 can hold up moments and open a false gap in a compound of a 4d or 5d metal that is really a metal, as many ruthenates and molybdates are."]}, "run_times": {"this_property": ["HSE06 single point with band energies, 4 runs (20 atoms, 36 k-points, spin-polarised): from 61 s to 98 s (both of those: bands at 7 k-points) on 16 vCPUs (AMD EPYC), summing to 5.1 min.", "PBEsol+U single point, 2 runs (20 atoms, 12 k-points, spin-polarised): 9 s each on 4 vCPUs (AMD EPYC).", "PBEsol+U search for the lowest filling of the orbitals (20 atoms, 12 k-points, spin-polarised, light settings): 70 s on 4 vCPUs (AMD EPYC).", "Together these used 88 vCPU-minutes."]}}